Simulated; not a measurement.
{"formula": "LaPd4Si2", "space_group": "P4_2/mnm", "property": "plasma frequency and Fermi velocity", "method": {"name": "r²SCAN", "program": "The DFT code and BoltzTraP2 26.3.1", "known_error": "In our tests on 28 metals, its plasma frequencies missed the measured ones by 13% in the median and were mostly too high, most of all in the magnets Fe and FeSn, at 1.7 and 2.6 times the measured."}, "notes": ["BoltzTraP2 interpolated the bands from 576 irreducible k-points. The sums over the Fermi surface are at 300 K, without spin–orbit coupling. The plasma frequency is Drude's, unscreened. All electrons are taken to have one mean free path λ, which isn't calculated. Correlations that make electrons heavier are left out."], "structure": {"cell": {"a": 7.94, "c": 3.781}, "sites": [["La", "2a", 0, 0, 0], ["Pd", "8i", 0.1706, 0.5822, 0], ["Si", "4f", 0.2751, 0.2751, 0]], "relaxed_in": "r²SCAN", "starting_structure": "a calculated one from the Alexandria database"}, "values": {"plasma_frequency_eV": 3.45, "rms_fermi_velocity_1e5_m_per_s": 3.86, "resistivity_times_mean_free_path_1e-16_ohm_m2": 18.8, "lowest_plasma_frequency_eV": 2.94, "highest_plasma_frequency_eV": 4.29, "resistivity_times_mean_free_path_along_best_axis_1e-16_ohm_m2": 13.9, "resistivity_times_mean_free_path_along_worst_axis_1e-16_ohm_m2": 22.9}, "ground_state": {"method": "r²SCAN", "program": "dft", "energy_above_hull_meV_per_atom": 49, "magnetic_order": "none"}, "notes_on_the_results": {"notes": ["The plasma frequency is 2.94 eV in the ab plane and 4.29 along c, with a root mean square of 3.45. On their own k-mesh, these sums have 0.52 states per eV and atom at the Fermi level.", "The resistivity times λ is 22.9 × 10⁻¹⁶ Ω m² in the ab plane and 13.9 along c, with a harmonic mean of 18.8."]}, "run_times": {"this_property": ["r²SCAN single point with band energies (14 atoms, 192 k-points, bands at 42 k-points): 21 s on 4 vCPUs (AMD EPYC).", "r²SCAN single point with band energies, 6 runs (14 atoms, 192 k-points): from 11 s (bands at 100 k-points) to 32 s (bands at 320 k-points) on 16 vCPUs (AMD EPYC), summing to 2.3 min.", "BoltzTraP2, band interpolation and Boltzmann transport, 4 runs (14 atoms, 7 bands): from 3 s (42 irreducible k-points) to 6 s (576 irreducible k-points) on 4 vCPUs (AMD EPYC), summing to 17 s.", "Together these used 39 vCPU-minutes."]}}